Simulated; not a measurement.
{"formula": "La6Ag2CN", "space_group": "P2_1/c", "property": "relaxed structure and formation energy", "method": {"name": "r²SCAN", "program": "dft", "known_error": "On alloys and other crystals with few anions or none in our tests, it missed measured formation enthalpies by 0.05 eV per atom and volumes by 1.5% on average. Its competing phases and elements may have used any of our builds. Put on one zero, their energies agreed within 0.13 meV per atom in nine of ten, but about one magnetic run in fifty ended in another state."}, "notes": ["A learned potential took the relaxation's first steps, and DFT finished it. No distortion of lower symmetry was looked for, except any that an order of spins or orbitals brings, so the crystal may be unstable against one.", "The hull is built from a list of measured and predicted phases of these elements, in the same method. Most of those were relaxed by a learned potential and then loosely by DFT, which in a few left the potential's cell as it was.", "In our tests the cohesive energies of 22 transition metals missed by 0.4 eV per atom on average, and a compound carries its elements' errors in proportion.", "The states at the Fermi level are averaged over about 0.1 eV.", "A label such as La1 counts that element's sites, in the structure's order.", "Our list of phases has no other structure of this formula, so none was compared."], "values": {"formation_energy_eV_per_atom": -0.48, "energy_above_hull_meV_per_atom": 19, "cohesive_energy_eV_per_atom": 4.65, "band_gap_eV": 0.0, "states_at_fermi_level_per_eV_per_atom": 0.84, "unenhanced_sommerfeld_coefficient_mJ_per_K2_per_mol_of_atoms": 1.98, "density_g_per_cm3": 6.67, "volume_Å3_per_atom": 26.78, "magnetic_order": "none", "dimensions_of_bonding": 3, "is_polar": false, "nearest_neighbours_Å": {"La–N": 2.58, "La–C": 2.6, "La–Ag": 3.09}, "neighbours": {"La1": "1 C at 2.64 Å, 1 N at 2.65 Å (C–La–N 151°), 2 Ag at 3.09 and 3.29 Å and 8 La at 3.67 to 3.78 Å", "La2": "1 C at 2.60 Å, 1 N at 2.65 Å (C–La–N 154°), 3 Ag (1 at 3.16, 1 at 3.33 and 1 at 3.68 Å) and 8 La at 3.68 to 3.77 Å", "La3": "1 N at 2.58 Å, 1 C at 2.67 Å (N–La–C 154°), 3 Ag (1 at 3.15, 1 at 3.34 and 1 at 3.65 Å) and 8 La at 3.67 to 3.78 Å", "Ag": "8 La at 3.09 to 3.68 Å", "C": "6 La (2 at 2.60, 2 at 2.64 and 2 at 2.67 Å) [CLa₆ octahedron]", "N": "6 La (2 at 2.58 and 4 at 2.65 Å) [NLa₆ octahedron]"}, "lowest_mixture_of_other_formulas": [{"formula": "La3AgN", "space_group": "Pnma", "share_of_atoms": 0.5, "formation_energy_eV_per_atom": -0.757, "structure_is_by_analogy": true}, {"formula": "La2C", "space_group": "R-3m", "share_of_atoms": 0.3, "formation_energy_eV_per_atom": -0.223, "structure_is_by_analogy": true}, {"formula": "LaAg", "space_group": "Pnma", "share_of_atoms": 0.2, "formation_energy_eV_per_atom": -0.268, "structure_is_by_analogy": true}], "energy_above_that_mixture_meV_per_atom": 19}, "structure": {"cell": {"a": 7.14, "b": 7.34, "c": 12.448, "beta": 124.81}, "sites": [["La", "4e", 0.1584, 0.0204, 0.2496], ["La", "4e", 0.256, 0.7172, 0.0458], ["La", "4e", 0.3363, 0.2205, 0.0454], ["Ag", "4e", 0.2709, 0.0445, 0.7517], ["C", "2a", 0, 0, 0], ["N", "2d", 0.5, 0, 0.5]], "relaxed_in": "r²SCAN", "before_relaxation": {"source": "a calculated one from the Alexandria database", "space_group": "P2_1/c", "cell": {"a": 7.156, "b": 7.341, "c": 12.464, "beta": 124.87}, "sites": [["La", "4e", 0.1626, 0.019, 0.2499], ["La", "4e", 0.2525, 0.7149, 0.0436], ["La", "4e", 0.335, 0.2179, 0.0433], ["Ag", "4e", 0.2709, 0.0458, 0.7516], ["C", "2a", 0, 0, 0], ["N", "2d", 0.5, 0, 0.5]]}}, "notes_on_the_results": {"notes": ["The formation energy is relative to double hcp La, fcc Ag, graphite and N₂ molecules.", "The relaxed crystal is itself among the listed phases, one from Alexandria.", "No lower state came from starting with parallel or opposed spins."]}, "run_times": {"relaxation_and_ground_state": ["The learned potential PET-MAD, first guess at the structure, which DFT may not use (20 atoms): 18 s on 4 vCPUs (AMD EPYC).", "r²SCAN single point, 20 runs (20 atoms): from 10 s (72 k-points, light settings) to 64 s (72 k-points, spin-polarised, light settings) on 16 vCPUs (AMD EPYC), summing to 12 min.", "r²SCAN relaxation (20 atoms, 72 k-points, 5 steps): 19 s on 16 vCPUs (AMD EPYC).", "r²SCAN single point with band energies (20 atoms, 96 k-points, bands at 149 k-points): 50 s on 16 vCPUs (AMD EPYC).", "Together these used 3.4 vCPU-hours."]}}